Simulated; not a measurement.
{"formula": "LuNbN2", "space_group": "P6_3/mmc", "property": "band gap under pressure", "method": {"name": "r²SCAN, from cells of slightly less and more volume with the shape and atoms relaxed, at 0 K", "program": "dft", "known_error": "In our tests of r²SCAN on nine mostly stiff crystals without moments, the gap's dE/d ln V was on average 1.0 eV from the measured one and its dE/dP 7 meV per GPa, though a soft crystal's error per GPa can be many times that."}, "caution": "The crystal's structure or ground state is in some doubt; see the notes after the results.", "values": {"gap_slope_with_pressure_meV_per_GPa": -11.0, "gap_slope_with_log_volume_eV": 2.88, "least_direct_gap_slope_with_log_volume_eV": 1.25, "hydrostatic_bulk_modulus_GPa": 261}, "structure": {"cell": {"a": 3.145, "c": 10.876}, "sites": [["Lu", "2a", 0, 0, 0], ["Nb", "2c", "1/3", "2/3", 0.25], ["N", "4f", "1/3", "2/3", 0.6282]], "relaxed_in": "r²SCAN", "starting_structure": "a calculated one, made by putting other elements into a structure from the Materials Project or the Crystallography Open Database and relaxing it with the learned potential PET-OMat"}, "ground_state": {"method": "r²SCAN", "program": "dft", "energy_above_hull_meV_per_atom": 0, "band_gap_eV": 0.32, "magnetic_order": "none"}, "notes_on_the_results": {"notes": ["With 1% less and more volume (steps of 0.01 in ln V), and the shape and atoms relaxed, the pressure changes by +2.66 and −2.55 GPa, which is a bulk modulus of 261 GPa. Each 1% of volume changes a by 0.34% and c by 0.31%.", "The r²SCAN gap changes by −29 meV when squeezed and by +28 meV when stretched, so dE/d ln V is 2.88 eV and dE/dP is −11.0 meV per GPa.", "The least direct gap changes by −13 meV when squeezed and by +12 meV when stretched, so its dE/d ln V is 1.25 eV and its dE/dP is −4.8 meV per GPa.", "The remaining notes are on the crystal's structure and ground state.", "In r²SCAN, a gap as narrow as this crystal's is often half the real one, or less."]}, "run_times": {"this_property": ["r²SCAN relaxation in a fixed cell, 5 runs (8 atoms, 576 k-points): from 13 s (2 steps) to 27 s (3 steps) on 4 vCPUs (Intel Xeon), summing to 1.7 min.", "r²SCAN single point with band energies, 3 runs (8 atoms, 300 k-points, bands at 44 k-points): 7 to 13 s each on 4 vCPUs (Intel Xeon), summing to 33 s.", "Together these used 9.0 vCPU-minutes."]}}